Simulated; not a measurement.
{"formula": "BiMgCrO5", "space_group": "P2_1/c", "property": "electric field gradients and quadrupole couplings", "method": {"name": "r²SCAN+U (U = 1 eV on Cr)", "program": "dft", "known_error": "In our tests on 74 crystals, none a known magnet or with a U, 83 quadrupole couplings lay typically 10% from the measured ones, but small ones can be far off, and in four salts with nearly degenerate d orbitals Fe's Mössbauer splittings were mostly 1.6 to 3 times too large."}, "notes": ["The gradients are for atoms at rest. Vzz is the tensor's principal value of largest size. A coupling is the size of eQVzz/h, for the isotope's tabulated quadrupole moment Q (Stone, IAEA, INDC(NDS)-0833, 2021, and for Bi arXiv:2503.19488). A site's number counts its element's sites in the structure's order. The gradients are calculated with harder PAW data than usual, which can change the gradients at elements other than Bi by about a tenth.", "Spin–orbit coupling is left out, which can move the gradients at and beside Bi. In our tests it moved some heavy elements' by next to nothing, and Bi's in Bi₂Se₃ by over half.", "The gradients are those of the magnetic state, whose order, uneven filling of the orbitals or slight distortion can give a site a gradient or an asymmetry that the structure's symmetry forbids. Where it makes a site's atoms differ, the largest is given. An NQR line leaves out the hyperfine field of that order, which would split it.", "The remaining notes are on the crystal's structure and ground state.", "r²SCAN+U can choose the wrong magnetic order, or give one to a crystal that really has none."], "caution": "The crystal's structure or ground state is in some doubt; see the notes after the results.", "structure": {"cell": {"a": 5.289, "b": 11.605, "c": 7.787, "beta": 112.6}, "sites": [["Bi", "4e", 0.0654, 0.0967, 0.1795], ["Mg", "4e", 0.4509, 0.0795, 0.8246], ["Cr", "4e", 0.1905, 0.6486, 0.973], ["O", "4e", 0.1465, 0.1729, 0.6367], ["O", "4e", 0.2375, 0.0251, 0.9835], ["O", "4e", 0.2642, 0.5744, 0.1748], ["O", "4e", 0.295, 0.5681, 0.8282], ["O", "4e", 0.3189, 0.7145, 0.5158]], "relaxed_in": "r²SCAN+U (U = 1 eV on Cr)", "starting_structure": "a calculated one from the Materials Project"}, "values": {"sites": {"Bi": {"Vzz_1e21_V_per_m2": -57.0, "asymmetry": 0.43, "Vzz_axis": "at 19° to its shortest bond (to O)", "isotope": "209Bi", "quadrupole_coupling_size_MHz": 582, "highest_NQR_line_MHz": 95.6}, "Mg": {"Vzz_1e21_V_per_m2": 0.93, "asymmetry": 0.44, "isotope": "25Mg", "quadrupole_coupling_size_MHz": 4.47, "highest_NQR_line_MHz": 1.29}, "Cr": {"Vzz_1e21_V_per_m2": -7.42, "asymmetry": 0.34, "isotope": "53Cr", "quadrupole_coupling_size_MHz": 26.9, "highest_NQR_line_MHz": 13.7}, "O1": {"Vzz_1e21_V_per_m2": -4.79, "asymmetry": 0.65, "isotope": "17O", "quadrupole_coupling_size_MHz": 2.96, "highest_NQR_line_MHz": 0.831}, "O2": {"Vzz_1e21_V_per_m2": 5.34, "asymmetry": 0.64, "isotope": "17O", "quadrupole_coupling_size_MHz": 3.3, "highest_NQR_line_MHz": 0.927}, "O3": {"Vzz_1e21_V_per_m2": 3.49, "asymmetry": 0.56, "isotope": "17O", "quadrupole_coupling_size_MHz": 2.16, "highest_NQR_line_MHz": 0.615}, "O4": {"Vzz_1e21_V_per_m2": 4.26, "asymmetry": 0.42, "isotope": "17O", "quadrupole_coupling_size_MHz": 2.64, "highest_NQR_line_MHz": 0.767}, "O5": {"Vzz_1e21_V_per_m2": -5.65, "asymmetry": 0.45, "isotope": "17O", "quadrupole_coupling_size_MHz": 3.5, "highest_NQR_line_MHz": 1.01}}}, "ground_state": {"method": "r²SCAN+U", "program": "dft", "energy_above_hull_meV_per_atom": 54, "magnetic_order": "ferromagnetic"}, "notes_on_the_results": {"notes": ["By Löwdin's projections, Bi's p orbital along the axis of Vzz holds 0.65 electrons, and the two across it 0.50 each on average. These counts move charge from anions to cations, so they compare only between sites with like neighbours, and to about 0.03 electron. In our tests an imbalance of under 0.2 electron followed the gradient poorly.", "The remaining notes are on the crystal's structure and ground state.", "The electrons with a U may settle in several states, and this is the lowest that a search found in this cell.", "The ground state's band edges weren't searched for again with spin–orbit coupling, so its gap with that may be too wide.", "In our tests on oxides of tetravalent or pentavalent Cr, so narrow a gap in r²SCAN with a U was typically a quarter of HSE06's. So it may be several times too narrow, though the only one that we could set against measurement was too wide."]}, "run_times": {"this_property": ["r²SCAN+U single point with electric field gradients (32 atoms, 96 k-points, spin-polarised, 800 eV cutoff): 3.1 min on 16 vCPUs (AMD EPYC).", "r²SCAN+U single point (32 atoms, 96 k-points, spin-polarised): 83 s on 16 vCPUs (AMD EPYC).", "Together these used 72 vCPU-minutes."]}}